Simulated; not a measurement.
{"formula": "TaNb3Se8", "space_group": "R-3m", "property": "one free layer's structure and bands, and the energy to peel it off the crystal", "method": {"name": "r²SCAN+rVV10", "program": "dft", "known_error": "Layers with moments or a Hubbard U are all but untested against measurement, and in our tests of r²SCAN+rVV10 on others its exfoliation energies lay within the wide scatter of measurements for three crystals and 35% under the one measurement for a fourth, and of gapless layers only graphene has been compared, whose work function it put 0.3 eV too low."}, "notes": ["The layer's values leave out spin–orbit coupling.", "r²SCAN can give a metal moments that the real one lacks, so the layer's may be false, and so may the bands that it has with them.", "The shortest contact between the crystal's layers is Se–Se.", "The layer was relaxed with about 14 Å of vacuum between its images, keeping its symmetry, and wasn't tested for distortions or unstable vibrations. Its cell is converged to about 0.3% by its stress, with any steps made between relaxations in fixed cells.", "The space group and the ground state are the bulk crystal's, as are the sizes of the errors in the later notes, though their warnings about the method hold for the layer too.", "The remaining notes are on the crystal's structure and ground state.", "The crystal lies 50 meV per atom above another structure of this formula, one built by analogy with a form of Nb₃MoSe₈, in space group Pm."], "caution": "Some of these results are doubtful; see the notes after them.", "structure": {"free_layer": {"layer_group_in_its_standard_setting": "p-3m1", "cell": {"a": 6.998, "b": 6.998, "gamma": 120.0}, "columns": ["element", "x", "y", "height_Å", "moment_within_its_sphere_μB"], "atoms": [["Ta", 0.0, 0.0, 0.0, 0.17], ["Nb", 0.0, 0.5, 0.0, 0.33], ["Nb", 0.5, 0.0, 0.0, 0.33], ["Nb", 0.5, 0.5, 0.0, 0.33], ["Se", 0.6667, 0.3333, -1.643, -0.01], ["Se", 0.1656, 0.3312, -1.636, -0.01], ["Se", 0.1656, 0.8344, -1.636, -0.01], ["Se", 0.6688, 0.8344, -1.636, -0.01], ["Se", 0.3312, 0.1656, 1.636, -0.01], ["Se", 0.8344, 0.1656, 1.636, -0.01], ["Se", 0.8344, 0.6688, 1.636, -0.01], ["Se", 0.3333, 0.6667, 1.643, -0.01]], "relaxed_in": "r²SCAN+rVV10"}, "bulk_crystal": {"cell": {"a": 6.967, "c": 19.338}, "sites": [["Ta", "3a", 0, 0, 0], ["Nb", "9e", 0.5, 0, 0], ["Se", "6c", 0, 0, 0.248], ["Se", "18h", 0.1657, 0.8343, 0.0851]], "relaxed_in": "r²SCAN+rVV10", "starting_structure": "a calculated one from the Alexandria database"}}, "values": {"exfoliation_energy_meV_per_Å2": 22.4, "exfoliation_energy_meV_per_atom": 79, "exfoliation_energy_from_a_better_stacking_meV_per_Å2": 24.7, "layer_band_gap_eV": 0.0, "layer_states_at_fermi_level_per_eV_per_atom": 0.53, "layer_work_function_eV": 5.04, "layer_magnetic_order": "ferromagnetic", "layer_net_moment_μB_per_formula_unit": 1.69, "layer_thickness_between_outermost_nuclei_Å": 3.29, "layer_strain_when_freed_percent": {"least": 0.4, "greatest": 0.5}, "layer_spacing_in_the_crystal_Å": 6.45, "shortest_contact_between_layers_Å": 3.73}, "ground_state": {"method": "r²SCAN+rVV10", "program": "dft", "energy_above_hull_meV_per_atom": 50, "magnetic_order": "none", "kind_of_order_is_decided_in_this_method": false}, "notes_on_the_results": {"notes": ["By an estimate from runs of rigid layers, the crystal would gain 2.3 meV/Å² by sliding its layers to another stacking.", "Unlike the crystal, the free layer has moments, from a start with parallel spins, which alone was tried.", "The remaining notes are on the crystal's structure and ground state.", "The crystal's relaxation began in space group C2/m with 12 atoms in the primitive cell, and ended within 0.03 Å of the higher symmetry of space group R-3m.", "The magnetic order is undecided, since the lowest states are too close to rank with confidence."]}, "run_times": {"this_property": ["r²SCAN+rVV10 single point, 12 runs (12 atoms): from 11 s (64 k-points, spin-polarised, cell with vacuum) to 85 s (704 k-points) on 16 vCPUs (Intel Xeon), summing to 8.0 min.", "r²SCAN+rVV10 relaxation in a fixed cell, 3 runs (12 atoms, 64 k-points, spin-polarised, cell with vacuum, 4 steps): 17 to 49 s each on 16 vCPUs (Intel Xeon), summing to 87 s.", "r²SCAN+rVV10 single point with band energies (12 atoms, 64 k-points, bands at 57 k-points, spin-polarised, cell with vacuum): 36 s on 16 vCPUs (Intel Xeon).", "Together these used 2.7 vCPU-hours."]}}